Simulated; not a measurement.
{"formula": "YbIn", "space_group": "Pm-3m", "property": "plasma frequency and Fermi velocity", "method": {"name": "r²SCAN", "program": "The DFT code and BoltzTraP2 26.3.1", "known_error": "In our tests on 28 metals, its plasma frequencies missed the measured ones by 13% in the median and were mostly too high, most of all in the magnets Fe and FeSn, at 1.7 and 2.6 times the measured."}, "notes": ["BoltzTraP2 interpolated the bands from 330 irreducible k-points. The sums over the Fermi surface are at 300 K, without spin–orbit coupling. The plasma frequency is Drude's, unscreened. All electrons are taken to have one mean free path λ, which isn't calculated. Correlations that make electrons heavier are left out.", "The remaining notes are on the crystal's structure and ground state.", "r²SCAN binds trivalent Yb too weakly, by about 0.6 eV for each Yb atom beyond its usual error, and divalent YbCl₂ by 0.4, in our tests against measurement. It also puts Yb's filled 4f levels too high, which narrows the gap of a compound of divalent Yb or closes it."], "caution": "The crystal's structure or ground state is in some doubt; see the notes after the results.", "structure": {"cell": {"a": 3.772}, "sites": [["Yb", "1a", 0, 0, 0], ["In", "1b", 0.5, 0.5, 0.5]], "relaxed_in": "r²SCAN", "starting_structure": "a measured one from the Crystallography Open Database"}, "values": {"plasma_frequency_eV": 4.7, "rms_fermi_velocity_1e5_m_per_s": 5.56, "resistivity_times_mean_free_path_1e-16_ohm_m2": 12.9}, "ground_state": {"method": "r²SCAN", "program": "dft", "energy_above_hull_meV_per_atom": 0, "magnetic_order": "none"}, "notes_on_the_results": {"notes": ["The remaining notes are on the crystal's structure and ground state.", "One compound that might be among its lowest competing phases, Yb₂₈In₁₁ (structure by analogy, space group Imm2, with 39 atoms in its primitive cell), went uncalculated, so the energy above the hull may be too low.", "Spin–orbit coupling takes the ground state's density of states at the Fermi level from 0.77 to 1.99 per eV per atom. So large a change may come from a sharp peak, and is then unreliable."]}, "run_times": {"this_property": ["r²SCAN single point with band energies, 5 runs (2 atoms, 864 k-points): from 4 s (bands at 60 k-points) to 6 s (bands at 330 k-points) on 4 vCPUs (AMD EPYC), summing to 25 s.", "BoltzTraP2, band interpolation and Boltzmann transport, 3 runs (2 atoms, 10 bands): from 21 s (330 irreducible k-points) to 24 s (60 irreducible k-points) on 4 vCPUs (AMD EPYC), summing to 68 s.", "Together these used 6.2 vCPU-minutes."]}}